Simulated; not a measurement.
{"formula": "FePO4", "space_group": "P3_121", "property": "lattice thermal conductivity", "of": {"temperature_K": 300}, "method": {"name": "the phonons' Boltzmann equation with three-phonon, four-phonon and isotope scattering but none by spins, and wave-like tunnelling between branches, on forces from r²SCAN+U", "program": "The DFT code, and phono3py 4.13, with our own scripts for the force constants, the four-phonon rates and the isotopes' scattering", "known_error": "In our test of r²SCAN near 300 K on 44 crystals that are bonded in three dimensions, it lay typically 13% above single crystals' measured values and 50% above polycrystals', and one in ten was off by a factor of 2. None of those was a metal or a magnet, or held hydrogen. Our first tests had four-phonon rates from the quartic constants alone. With this record's method, on r²SCAN's or r²SCAN+rVV10's forces from the DFT code, 68 crystals' conductivities near 300 K lay a median of 12% above their measured values, and missed them by a factor of 1.3 on average. Most of those have no molecular ion."}, "notes": ["The conductivity is a mean over directions, for the perfect lattice as it is at 0 K, whether or not that survives to this temperature.", "The force constants were fitted to the forces in 40 randomly displaced supercells, with Born charges found by perturbation theory with PBEsol+U, on the crystal as relaxed in that, with a U of 3.5 eV on Fe.", "The forces are those of the antiferromagnetic state that was calculated, at 0 K. Heat that the spins carry is left out, and so is their scattering of phonons. That scattering would lower the lattice's part, above all where the spins are disordered. In our test at 300 K, MnF₂, MnO and MnTe, and NiO and Fe₂O₃ with a U, came out at 0.7 to 1.4 times their measured conductivities, but Cr₂O₃ at 3.4 times.", "The strongest bonds set the cubic forces' share, which says little of a loosely held atom.", "The carriers' medians are weighted by the heat that each mode carries, and that of the free path needn't be the product of the other two. These medians follow whichever modes still carry the heat, so more scattering can raise them.", "Branches are counted from the lowest at each wavevector.", "The phonons' mesh has 405 wavevectors, and a listed mode's share of the heat is that of all its equivalent wavevectors together. The modes nearest Γ also stand for the longer waves that the mesh misses, so their shares, and those of the lowest frequencies, depend on the mesh.", "Tunnelling between branches is in the conductivity, and is left out of the shares of the heat and of the medians.", "An element's sites are numbered in the order in which the structure lists them.", "The heat capacity and the diffusivity too are the vibrations' alone.", "Wavevectors q are in the reciprocal axes of the conventional cell.", "The remaining notes are on the crystal's structure and ground state.", "A real form can lie above another if it is made at high pressure or temperature. DFT can also misrank two forms, as r²SCAN puts rutile above anatase, and hcp Co above bcc.", "In our tests on oxides, the gap in r²SCAN with a U missed measured ones by 0.5 eV on average, and was about as often too wide as too narrow.", "r²SCAN+U can choose the wrong magnetic order, or give one to a crystal that really has none."], "caution": "The crystal's structure or ground state is in some doubt; see the notes after the results.", "values": {"conductivity_W_per_m_K": 2.7, "conductivity_by_axis_W_per_m_K": {"a": 2.1, "b": 2.1, "c": 3.9}, "isotopically_pure_conductivity_W_per_m_K": 2.7, "conductivity_in_100_nm_grains_W_per_m_K": 2.1, "conductivity_by_axis_within_one_100_nm_grain_W_per_m_K": {"a": 1.7, "b": 1.7, "c": 3.0}, "frequency_below_which_heat_is_carried_in_100_nm_grains_cm-1": {"50%": 59, "90%": 155}, "percent_of_heat_by_the_lowest_three_branches_in_100_nm_grains": 54, "lattice_thermal_diffusivity_mm2_per_s": 1.4, "isochoric_heat_capacity_MJ_per_m3_K": 1.95, "heat_carriers": {"median_free_path_nm": null, "median_speed_km_per_s": 2.2, "median_lifetime_ps": null, "percent_of_heat_capacity_that_carries_half_the_heat": null}, "frequency_below_which_heat_is_carried_cm-1": {"50%": 48, "90%": 135}, "percent_of_heat_by_frequency_cm-1": {"0 to 20": 6, "20 to 40": 31, "40 to 60": 24, "60 to 80": 15, "80 to 100": 7, "100 to 120": 4, "120 to 140": 4, "140 to 160": 2, "160 to 180": 1, "180 to 200": 1, "over 200": 5}, "percent_of_heat_by_branch": {"1": 15, "2": 25, "3": 22, "4": 8, "5": 8, "6": 3, "7 to 54": 17}, "modes_that_carry_the_most_heat": [{"branch": 2, "at": "q = (1/9, 0, 0)", "equivalent_wavevectors": 6, "frequency_cm-1": 24, "speed_km_per_s": 3.2, "lifetime_ps": null, "percent_of_heat": null}, {"branch": 3, "at": "q = (0, 0, 1/5)", "equivalent_wavevectors": 2, "frequency_cm-1": 28, "speed_km_per_s": 4.6, "lifetime_ps": null, "percent_of_heat": null}, {"branch": 3, "at": "q = (1/9, 0, 0)", "equivalent_wavevectors": 6, "frequency_cm-1": 32, "speed_km_per_s": 3.7, "lifetime_ps": null, "percent_of_heat": null}, {"branch": 3, "at": "q = (1/9, 0, 1/5)", "equivalent_wavevectors": 6, "frequency_cm-1": 46, "speed_km_per_s": 4.1, "lifetime_ps": null, "percent_of_heat": null}, {"branch": 3, "at": "q = (0, 1/9, 1/5)", "equivalent_wavevectors": 6, "frequency_cm-1": 43, "speed_km_per_s": 4.2, "lifetime_ps": null, "percent_of_heat": null}, {"branch": 2, "at": "q = (0, 0, 1/5)", "equivalent_wavevectors": 2, "frequency_cm-1": 17, "speed_km_per_s": 3.0, "lifetime_ps": null, "percent_of_heat": null}, {"branch": 2, "at": "q = (1/9, 0, 1/5)", "equivalent_wavevectors": 6, "frequency_cm-1": 26, "speed_km_per_s": 2.7, "lifetime_ps": null, "percent_of_heat": null}, {"branch": 2, "at": "q = (0, 1/9, 1/5)", "equivalent_wavevectors": 6, "frequency_cm-1": 27, "speed_km_per_s": 2.4, "lifetime_ps": null, "percent_of_heat": null}], "heat_capacity_weighted_anharmonic_linewidth_percent_of_frequency": 2.3, "cubic_forces_at_classical_thermal_displacements_percent_of_harmonic": 15, "four_phonon_percent_of_heat_carrying_phonons_scattering": 7, "tunnelling_percent_of_conductivity": 11}, "structure": {"cell": {"a": 5.044, "c": 11.308}, "sites": [["Fe", "3a", 0.4571, 0, "1/3"], ["P", "3b", 0.455, 0, "5/6"], ["O", "6c", 0.0969, 0.6799, 0.2708], ["O", "6c", 0.1444, 0.7348, 0.7931]], "relaxed_in": "r²SCAN+U (U = 2.5 eV on Fe)", "starting_structure": "a measured one from the Crystallography Open Database"}, "ground_state": {"method": "r²SCAN+U", "program": "dft", "energy_above_hull_meV_per_atom": 16, "magnetic_order": "antiferromagnetic"}, "notes_on_the_results": {"notes": ["The isotopes' scattering is by Tamura's formula, with each atom's density of modes from our own sum over 18,518 wavevectors, in place of phono3py's widths.", "The four-phonon rates are our own sum of the golden rule. Beside the quartic constants, their amplitude has the cubic ones in second order, which cancel much of the quartic term where stiff bonds swing.", "Resonances, which the three-phonon rates already count, are subtracted from the four-phonon ones, and a rate that then falls below zero is set to zero.", "In a piezoelectric crystal single modes' lifetimes are sensitive to the dynamical quadrupoles, which are left out. So the listed modes have no lifetimes or shares of the heat, and only the speed is given for the carriers.", "The conductivity would be 7% higher without four-phonon scattering, and 1% lower in the relaxation-time approximation.", "Our own correction for the longest sound waves, which phono3py's mesh samples poorly, gives 12% of the conductivity.", "The grains' walls are taken to scatter every phonon. The conductivity in grains includes 0.31 W/(m K) of tunnelling, which was calculated again with the walls' scattering added to the modes' widths. The values by axis within one grain include tunnelling.", "Tunnelling isn't calculated again for the mean values without four-phonon scattering and with one isotope of each element, but is held at 0.31 W/(m K).", "By the fitted force constants, the lowest optical mode at Γ is 43 cm⁻¹, moving the atoms mostly perpendicular to c, with 52% of its kinetic energy on O (28% on O2 and 24% on O1), 32% on Fe and 17% on P; and the lowest mode of the waves that double the cell, at A, is 33 cm⁻¹, moving the atoms mostly perpendicular to c, with 45% of its kinetic energy on O (22% on O2 and 22% on O1), 36% on Fe and 19% on P. Under 40 cm⁻¹ the fit can be off by tens of cm⁻¹, and can hide a weak instability. A mode can be low because its atoms are heavy, so these shares needn't show which atom is held most loosely.", "A separate calculation of its harmonic spectrum, by frozen waves, found no imaginary mode at its own wavevectors.", "The remaining notes are on the crystal's structure and ground state.", "The crystal lies 16 meV per atom above another structure of this formula, one from the Materials Project in space group P-1."]}, "run_times": {"this_property": ["Drawing of randomly displaced supercells: 4 s on 4 vCPUs (AMD EPYC).", "r²SCAN+U single point, 44 runs (spin-polarised): from 24 s (108 atoms, 4 k-points) to 93 s (180 atoms, 4 k-points) on 16 vCPUs (AMD EPYC), summing to 38 min.", "PBEsol+U single point (36 atoms, 25 k-points, spin-polarised): 19 s on 4 vCPUs (AMD EPYC).", "PBEsol+U single point (36 atoms, 144 k-points, spin-polarised): 19 s on 16 vCPUs (AMD EPYC).", "PBEsol+U relaxation (36 atoms, 25 k-points, spin-polarised, 6 steps): 14 s on 16 vCPUs (AMD EPYC).", "PBEsol+U single point with band energies, 2 runs (36 atoms, 144 k-points, spin-polarised): 33 s (bands at 14 k-points) and 46 s (bands at 33 k-points) on 16 vCPUs (AMD EPYC).", "PBEsol+U DFPT permittivity and Born charges with their ground state (36 atoms, 36 k-points, further k-points of its own for the field's response, spin-polarised): 52 s on 16 vCPUs (AMD EPYC).", "phono3py and our own script, phonon Boltzmann transport with three-phonon scattering and randomly sampled four-phonon processes, after a fit of force constants to given forces (18 atoms, 405 three-phonon q-points): 15 min on 16 vCPUs (AMD EPYC).", "Together these used 15 vCPU-hours."]}}